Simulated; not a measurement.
{"reaction": "[SnCl(OH)₄(H₂O)]⁻ + 2 H⁺ + 2 e⁻ ⇌ [SnCl(OH)₂]⁻ + 3 H₂O", "what": "Reduction of Sn(IV) with 1 × chloride, at a net charge of −1, to Sn(II), with a proton for each electron", "ligand": {"name": "chloride", "as_a_neutral_molecule": "HCl", "SMILES_without_its_movable_protons,_and_with_its_donors_numbered": "[Cl-:1]"}, "about": "An equilibrium in water at 25 °C and infinite dilution, of the sort that decides what wet etches, cleans and polishes dissolve and keep in solution. A complex here has one central atom, and is given in its lowest form found, with whatever number of bound waters that has. Ions and ligands are crossed to fill series, so many of these species would really precipitate, polymerise or react further, or form too slowly to be seen, and none of that is considered.", "series": ["Reduction of M(IV) with 1 × chloride, at a net charge of −1, to M(II), with a proton for each electron", "Reduction of Sn(IV) with 1 × L, at a net charge of −1, to Sn(II), with a proton for each electron", "Reduction of Sn(IV) with n × chloride, at a net charge of −1, to Sn(II), with a proton for each electron", "Reduction of Sn(IV) with 1 × chloride, at a net charge of q, to Sn(II), with a proton for each electron"], "method": {"solvent": "There are two models of the water, both inside a continuum. The fuller one gives each solute 12 explicit outer waters, beyond any that are bound to its centre. The other has no outer waters. The continuum has no hydrogen bonds, and hydrates small or highly charged ions too weakly, so without outer waters a reaction that neutralises charge is often too favourable by many powers of ten.", "structures": "The learned potential OrbMol-v2, with a cheap continuum and corrections from DFT, searched the number of bound waters, the donors, the protons' places, the shape and the conformation. The lowest forms were then relaxed in B3LYP-D4 by PySCF, in C-PCM water with SMD's radii, with def2-SVP on H to F, def2-TZVP on heavier atoms (less the main groups' f functions), and diffuse functions on N, chalcogens and halogens. They were ranked by their free energy in ωB97M-V, the main method, less 8 kJ/mol for each bound water, which is our estimate of its gain from outer waters. The lowest was given outer waters, as were any close second and any likely form with one or two more bound waters, which may last only among outer ones. The lowest of those was then taken, by that method and the potential's vibrations, or by DFT's own where those were in doubt. It's used in every method. The model with no outer waters uses the form from which that cluster was begun, which needn't be its own lowest. Except under its clusters, a species is described below as it is with no outer waters.", "outer_waters": "The learned potential searched about 250 arrangements of the outer waters on that form, and B3LYP-D4 relaxed the whole of the likeliest cluster in which the solute keeps its protons and ligands. Its vibrations are from one-sided differences of DFT's forces, less the potential's estimate of their anharmonic error. A solute X has the chemical potential of X(H₂O)₁₂, less that of (H₂O)₁₂ at a twelfth of the liquid's concentration. One minimum so stands for the liquid's many arrangements. Bound waters may come off as it relaxes, which leaves more than 12 outer ones, and those further ones are subtracted at water's own chemical potential. The solute's conformation isn't searched again among the waters, so it may keep an inner hydrogen bond that they would really open. A free ligand, or an ion with only water's ligands, usually has the mean of two or three independent searches. Any CCSD(T) value with outer waters is ωB97M-V's, plus what CCSD(T) changes in the reaction without them, in which each proton is for this counted as H₃O⁺ less H₂O. There is none if a species has another form among the waters.", "free_energies": "All methods share the terms for nuclear motion: a rigid rotor with B3LYP-D4's unscaled harmonic vibrations, from differences of its forces, with Grimme's free-rotor entropy for modes under about 100 cm⁻¹. Small imaginary wavenumbers, which waters' nearly free turns often give, count as real. The terms include the spin's multiplicity and the symmetry number, which for a complex and its clusters is that of its donors on the nearest ideal polyhedron, halved if it's chiral and its ligand isn't. A linear complex has the whole molecule's, if that is larger. Other forms, conformers and orbital degeneracy aren't counted. Solutes are at 1 mol/L, and water is the pure liquid.", "energies": "Final energies are single points by PySCF, in the def2-TZVPD basis with density fitting, in SMD's continuum of water at 25 °C, with SMD18's radii for Br and I and at least 2 Å for each metal. Elements past Kr have def2's scalar-relativistic core potentials, and there is no other relativity, no spin–orbit coupling and no counterpoise correction. The second continuum is C-PCM, with 1.2 times the van der Waals radii (1.32 Å for H, and at least 2.4 Å for metals) and no surface tensions. The values in a vacuum are on the same structures. There most ions with two or more negative charges don't bind their last electrons, which only the basis holds in. CCSD(T) is a composite estimate of its basis limit in a vacuum, with ωB97M-V's solvation energy added: Hartree–Fock in quadruple zeta, MP2's correlation extrapolated from triple and quadruple zeta (both by PySCF), and Psi4's DLPNO-CCSD(T) less its local MP2 in triple zeta, with its normal cut-offs, but for a tight one on pairs and looser ones on triples. The bases are jun-cc-pV(n+d)Z for H, B to F and Al to Cl, cc-pwCVnZ for the d block, and aug-cc-pwCVnZ less its highest diffuse shell for the heavier p block, with core potentials from Cu on. The d block's outer cores and the heavier p block's d shells are correlated, and other cores are frozen. On 14 small reactions of ours, the local approximation was 0.014 eV (0.6% of their mean size) from canonical CCSD(T) on average, and at most 0.04 eV (3%), and bound every complex a little too weakly.", "water": "With outer waters, a water molecule's chemical potential is the step from (H₂O)₁₂ to (H₂O)₁₃, by the means of about 16 searches of each. Without them, it's that of one molecule in the continuum, at 55.34 mol/L.", "electrons": "The electron is at the standard hydrogen electrode, with H₂ gas at 1 bar calculated in the same method.", "properties": "Charges, spins and Wiberg's bond orders are of ωB97M-V's orbitals in SMD, in intrinsic atomic orbitals that are built on the free atoms' Hartree–Fock orbitals. The frontier levels are that calculation's too, where the lowest empty one is often a diffuse state, and the dipole is about the centre of mass.", "tests": "Of 464 species that were searched again with twice the starts, 13 came out over 14 kJ/mol lower with outer waters, which is 2.5 powers of ten in a constant, and 13 as much higher. The largest fall was 25 kJ/mol. Of 925 searches of outer waters on ions that had several, 1 ended over 25 kJ/mol above their middle one, or the lower of two. Such a stray is left out, but wouldn't be noticed in a complex with a ligand, which nearly always has only one. In 189 reactions with no outer waters, ωB97M-V/def2-QZVPPD was 2.9 kJ/mol from the main method on average (4.2% of their free energies' mean size). In 189 reactions with no outer waters, ωB97M-V by Psi4 was 0.9 kJ/mol from the main method on average (1.3% of their free energies' mean size).", "runs": "The runs below include those on rival forms, whose warnings needn't apply to the forms that are used."}, "results": [{"model": "with 12 outer waters", "equation": "[SnCl(OH)₄(H₂O)]⁻ + 2 H⁺ + 2 e⁻ ⇌ [SnCl(OH)₂]⁻ + 3 H₂O", "known_error": "Against 76 potentials that were measured, or follow from measured constants, ωB97M-V's values with 12 outer waters were 0.20 V off on average (34% of their mean size), with a mean error of +0.12. The other methods' average misses were: PBE0-D3(BJ) 0.19, r²SCAN-D4 0.31, CCSD(T) 0.08 (on 12). Between like-charged cases that differ only in the ion or the ligand, the 104 changes were off by 35% of their measured mean size, and 96% of the 83 of 0.2 V or more had the right sign. Within one oxidation state, the 46 changes were off by 14% of their measured mean size, and 100% of the 35 of 0.2 V or more had the right sign. The check of ωB97M-V, whose marks were 0.3 V, 50% and 85%, was passed. For the 6 with this case's charges, the mean error was +0.17, with a standard deviation of 0.39. For the 4 with this ion, the mean error was −0.08. For the 6 with this ligand, the mean error was +0.02, with a standard deviation of 0.19.", "scatter": "Independent searches of one solute's outer waters scatter by about 6 kJ/mol, which here is a standard deviation of about 0.04 in the value.", "standard potential against the hydrogen electrode, in V": {"ωB97M-V": 0.09, "PBE0-D3(BJ)": 0.21, "r²SCAN-D4": 0.04, "CCSD(T)": 0.07}, "agreement": "The 4 methods agree in sign, and span 0.17. They share the structures and the model of the water, whose errors aren't in that spread."}, {"model": "with no outer waters", "equation": "[SnCl(OH)₄(H₂O)]⁻ + 2 H⁺ + 2 e⁻ ⇌ [SnCl(OH)₂]⁻ + 3 H₂O", "known_error": "Against 76 potentials that were measured, or follow from measured constants, ωB97M-V's values with no outer waters were 0.47 V off on average (83% of their mean size), with a mean error of +0.43. The other methods' average misses were: PBE0-D3(BJ) 0.36, r²SCAN-D4 0.27, LC-ωPBE-D3(BJ) 0.44, CCSD(T) 0.29 (on 12). Between like-charged cases that differ only in the ion or the ligand, the 104 changes were off by 29% of their measured mean size, and 99% of the 83 of 0.2 V or more had the right sign. Within one oxidation state, the 46 changes were off by 18% of their measured mean size, and 100% of the 35 of 0.2 V or more had the right sign. The check of ωB97M-V, whose marks were 0.3 V, 50% and 85%, was missed. For the 6 with this case's charges, the mean error was +0.29, with a standard deviation of 0.45. For the 4 with this ion, the mean error was +0.70. For the 6 with this ligand, the mean error was +0.51, with a standard deviation of 0.38.", "standard potential against the hydrogen electrode, in V": {"ωB97M-V": 0.31, "PBE0-D3(BJ)": 0.39, "r²SCAN-D4": 0.22, "LC-ωPBE-D3(BJ)": 0.25, "CCSD(T)": 0.3}, "agreement": "The 5 methods agree in sign, and span 0.17, or 55% of ωB97M-V's value. They share the structures and the model of the water, whose errors aren't in that spread.", "in_another_continuum": {"ωB97M-V in C-PCM": 0.33}}], "change_per_unit_of_pH_V": -0.059, "free_energy's_parts_kJ_per_mol, with H₂ as the reductant": {"ωB97M-V energy in a vacuum": -0.3, "ωB97M-V SMD solvation": -26.9, "B3LYP-D4 nuclear motion, with spin and symmetry": -33.2, "total with no outer waters": -60.4, "ωB97M-V change to the model with outer waters": 43.2, "total with 12 outer waters": -17.2}, "species": [{"species": "[SnCl(OH)₄(H₂O)]⁻", "spin": "singlet", "coordination_number": 6, "shape": "octahedral", "opposite_each_other": ["Cl and OH", "H₂O and OH", "OH and OH"], "bonds_to_the_centre": [{"donor": "Cl", "B3LYP-D4_lengths_Å": [2.492], "ωB97M-V_bond_orders": [0.58]}, {"donor": "OH", "B3LYP-D4_lengths_Å": [2.045, 2.048, 2.05, 2.054], "ωB97M-V_bond_orders": [0.57, 0.56, 0.56, 0.55]}, {"donor": "H₂O", "B3LYP-D4_lengths_Å": [2.389], "ωB97M-V_bond_orders": [0.22]}], "ωB97M-V_charges_e": {"Sn": 1.83, "Cl": -0.57, "OH, on average": -0.6, "H₂O": 0.14}, "most_positive_proton": {"on": "O", "ωB97M-V_charge_e": 0.431, "B3LYP-D4_bond_length_Å": 0.972}, "ωB97M-V_levels_eV": {"highest filled": -10.323, "lowest empty": 0.335}, "ωB97M-V_dipole_D": 6.44, "ωB97M-V_SMD_solvation_energy_kJ_per_mol": -319.9, "CCSD_T1_diagnostic": 0.0141, "B3LYP-D4_zero_point_energy_kJ_per_mol": 200.2, "symmetry_number": 1, "searched": {"relaxations by the learned potential": 264, "constitutions ranked by DFT": 6, "forms that DFT began to relax": 8}, "other_forms": [{"form": "[SnCl(OH)₄]⁻", "spin": "singlet", "shape": "trigonal bipyramidal", "donors": {"Cl": 1, "OH": 4}, "free_energy_above_it_with_no_outer_waters_kJ_per_mol": {"ωB97M-V": -5.2, "PBE0-D3(BJ)": -12.2, "r²SCAN-D4": -4.2, "LC-ωPBE-D3(BJ)": -10.5}}], "B3LYP-D4_harmonic_wavenumbers_cm⁻¹": "78 94 103 108 128 146 160 164 171 189 197 202 217 231 252 260 465 481 502 527 531 586 804 808 858 937 1564 3740 3778 3780 3792 3794 3819", "B3LYP-D4_atoms_Å": "Sn 0.000 0.000 0.000; Cl 2.296 0.959 0.144; O -0.202 0.979 -1.789; O 0.666 -1.804 -0.705; O 0.117 -0.360 2.010; O -1.963 -0.602 0.057; O -0.793 2.102 0.813; H -0.548 2.849 0.242; H -1.114 0.881 -2.105; H 1.615 -1.769 -0.900; H -0.698 -0.809 2.285; H -2.308 -0.758 -0.835; H -0.456 2.325 1.697", "forms_compared_with_outer_waters": {"about": "Each is from its own search, and as DFT left it. Their free energies are by ωB97M-V and the learned potential's vibrations, and are unsure by about 10 kJ/mol. ", "forms": [{"form": "[SnCl(OH)₄(H₂O)]⁻", "spin": "singlet", "shape": "octahedral", "donors": {"Cl": 1, "OH": 4, "H₂O": 1}, "free_energy_kJ_per_mol": 0}, {"form": "[SnCl(OH)₄]⁻", "spin": "singlet", "shape": "trigonal bipyramidal", "donors": {"Cl": 1, "OH": 4}, "free_energy_kJ_per_mol": 38}]}, "its_clusters_with_outer_waters": [{"hydrogen_bonds_given_to_the_outer_waters": 5, "hydrogen_bonds_taken_from_them": 9, "ωB97M-V_charge_on_them_e": -0.38, "B3LYP-D4_bonds_to_the_centre_Å": {"Cl": [2.484], "OH": [2.056, 2.058, 2.064, 2.075], "H₂O": [2.25]}, "ωB97M-V_chemical_potential_less_that_with_no_outer_waters_kJ_per_mol": -14.7}], "the_first_cluster's_B3LYP-D4_atoms_Å": "Sn 0.000 0.000 0.000; Cl 2.320 0.884 0.088; O -0.132 0.650 -1.966; O 0.605 -1.899 -0.504; O 0.110 -0.258 2.045; O -1.978 -0.563 0.099; O -0.699 2.086 0.472; H -0.403 2.749 -0.204; H -1.005 0.398 -2.324; H 1.523 -1.928 -0.845; H -0.757 -0.555 2.367; H -2.343 -0.720 -0.799; H -0.430 2.383 1.386; O -1.371 -5.289 -1.253; H -1.005 -4.895 -0.421; H -2.318 -5.398 -1.080; O 0.088 3.334 -1.804; H -0.639 3.778 -2.267; H 0.013 2.374 -2.054; O -0.041 2.297 3.051; H 0.159 1.349 2.857; H -0.962 2.262 3.405; O 1.253 -0.931 -3.715; H 0.789 -0.315 -3.089; H 0.689 -1.725 -3.701; O -0.722 -2.924 -2.625; H -1.027 -3.797 -2.292; H -0.238 -2.539 -1.846; O -2.510 -2.573 1.806; H -3.371 -2.951 1.576; H -2.362 -1.839 1.150; O -3.717 0.907 1.521; H -4.006 1.637 0.954; H -3.058 0.399 0.972; O -2.529 -0.910 -2.634; H -3.364 -1.104 -3.084; H -1.966 -1.724 -2.726; O -0.289 -3.984 0.934; H -1.108 -3.585 1.313; H 0.088 -3.240 0.391; O -2.693 2.048 3.789; H -3.061 1.605 2.981; H -2.826 1.411 4.507; O 3.149 -1.711 -1.848; H 2.563 -1.430 -2.594; H 3.324 -0.885 -1.365; O 1.432 -2.551 2.854; H 0.941 -3.204 2.319; H 1.033 -1.693 2.573"}, {"species": "[SnCl(OH)₂]⁻", "spin": "singlet", "coordination_number": 3, "shape": "trigonal pyramidal", "bonds_to_the_centre": [{"donor": "Cl", "B3LYP-D4_lengths_Å": [2.632], "ωB97M-V_bond_orders": [0.55]}, {"donor": "OH", "B3LYP-D4_lengths_Å": [2.101, 2.112], "ωB97M-V_bond_orders": [0.61, 0.59]}], "ωB97M-V_charges_e": {"Sn": 0.94, "Cl": -0.66, "OH, on average": -0.64}, "most_positive_proton": {"on": "O", "ωB97M-V_charge_e": 0.373, "B3LYP-D4_bond_length_Å": 0.97}, "ωB97M-V_levels_eV": {"highest filled": -8.441, "lowest empty": 0.905}, "ωB97M-V_dipole_D": 6.03, "ωB97M-V_SMD_solvation_energy_kJ_per_mol": -254.5, "CCSD_T1_diagnostic": 0.0161, "B3LYP-D4_zero_point_energy_kJ_per_mol": 64.9, "symmetry_number": 1, "searched": {"relaxations by the learned potential": 264, "constitutions ranked by DFT": 6, "forms that DFT began to relax": 9}, "B3LYP-D4_harmonic_wavenumbers_cm⁻¹": "109 128 169 178 189 210 420 448 702 733 3772 3786", "B3LYP-D4_atoms_Å": "Sn 0.000 0.000 0.000; Cl -2.551 -0.157 -0.626; O 0.251 -2.083 0.111; O -0.394 0.017 2.074; H -0.253 -2.471 0.845; H -0.547 0.921 2.391", "its_clusters_with_outer_waters": [{"hydrogen_bonds_given_to_the_outer_waters": 2, "hydrogen_bonds_taken_from_them": 4, "ωB97M-V_charge_on_them_e": -0.31, "B3LYP-D4_bonds_to_the_centre_Å": {"Cl": [2.586], "OH": [2.131, 2.133]}, "ωB97M-V_chemical_potential_less_that_with_no_outer_waters_kJ_per_mol": 1.4}], "the_first_cluster's_B3LYP-D4_atoms_Å": "Sn 0.000 0.000 0.000; Cl 2.020 -0.375 1.571; O -1.408 0.140 1.596; O 0.280 2.102 0.211; O -3.736 -1.117 -1.097; H -1.910 -0.678 1.763; H -0.517 2.555 -0.146; H -3.161 -1.801 -0.684; H -4.257 -0.755 -0.346; O -3.409 -1.896 2.550; H -3.153 -1.486 3.408; H -4.070 -1.287 2.152; O 0.855 -0.430 5.407; H 0.279 0.161 4.864; H 0.308 -0.665 6.171; O -5.024 -0.096 1.160; H -4.540 0.758 1.315; H -5.968 0.100 1.252; O -0.739 1.251 3.883; H -0.970 0.786 3.021; H -0.126 1.967 3.580; O -2.200 3.118 -0.774; H -2.666 2.837 0.046; H -2.362 2.376 -1.402; O -2.293 -3.079 0.320; H -2.583 -2.725 1.192; H -1.334 -2.945 0.301; O -2.954 2.890 4.104; H -3.585 2.506 4.731; H -2.166 2.292 4.135; O -3.336 1.973 1.489; H -2.588 1.306 1.518; H -3.320 2.386 2.383; O 0.837 3.099 2.619; H 0.457 3.990 2.640; H 0.623 2.746 1.704; O -2.682 -0.667 4.964; H -3.456 -0.217 5.337; H -2.051 0.051 4.769; O 2.465 2.889 -1.138; H 2.174 3.118 -2.032; H 1.633 2.608 -0.664; O -2.583 0.943 -2.465; H -3.203 1.115 -3.189; H -2.981 0.186 -1.962"}], "run_times": ["a search by a learned potential (OrbMol-v2, with a cheap continuum), with single points by B3LYP-D4 in C-PCM water in PySCF, 3 runs (3 to 13 atoms): 18 to 113 s each on 8 vCPUs (AMD EPYC, Intel Xeon).", "relaxation of the likeliest forms by B3LYP-D4 in C-PCM water, in PySCF, 3 runs (12 to 13 atoms): 107 to 500 s each on 8 vCPUs (Intel Xeon).", "a search by a learned potential (OrbMol-v2, with a cheap continuum), with single points and forces by B3LYP-D4 in C-PCM water in PySCF, 2 runs (12 to 13 atoms): 86 to 90 s each on 8 vCPUs (Intel Xeon).", "relaxation of the likeliest forms by B3LYP-D4 in C-PCM water, in PySCF, 2 runs (3 to 9 atoms): 17 to 183 s each on 4 vCPUs (AMD EPYC, Intel Xeon).", "vibrations by B3LYP-D4 in C-PCM water, in PySCF, 4 runs (2 to 10 atoms): 5 to 211 s each on 4 vCPUs (AMD EPYC, Intel Xeon).", "def2-TZVPD single points in PySCF, in four functionals in SMD water, and in ωB97M-V also in C-PCM and a vacuum, 10 runs (2 to 13 atoms): 5 to 223 s each on 4 vCPUs (AMD EPYC, Intel Xeon).", "vibrations by B3LYP-D4 in C-PCM water, in PySCF (13 atoms): 135 s on 16 vCPUs (AMD EPYC).", "a search of outer waters by a learned potential (OrbMol-v2, with a cheap continuum), 4 runs (42 to 49 atoms): 374 to 826 s each on 32 vCPUs (AMD EPYC, Intel Xeon).", "relaxation with outer waters by B3LYP-D4 in C-PCM water, in PySCF, 4 runs (42 to 49 atoms): 591 to 1,165 s each on 16 vCPUs (AMD EPYC, Intel Xeon).", "def2-TZVPD single points in PySCF, in three functionals in SMD water, 4 runs (42 to 49 atoms): 439 to 802 s each on 16 vCPUs (AMD EPYC).", "vibrations with outer waters by B3LYP-D4 in C-PCM water, in PySCF, 3 runs (45 to 49 atoms): 1,671 to 1,970 s each on 32 vCPUs (AMD EPYC, Intel Xeon).", "a search for forms with more bound waters by a learned potential (OrbMol-v2, with a cheap continuum), with single points by B3LYP-D4 in C-PCM water in PySCF (12 atoms): 54 s on 8 vCPUs (AMD EPYC).", "relaxation by B3LYP-D4 in C-PCM water, in PySCF (2 atoms): 17 s on 4 vCPUs (AMD EPYC)."]}